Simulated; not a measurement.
{"step": "SiH4* + I* → SiH3* + HI*", "covered_by": "I*, 10 in the cell, or 6.5 a nm²", "face": "TaSi₂(10-12)", "about": "Part of a network of reactions for the thermal atomic layer deposition of TaSi2 on itself. The slab was cut from the crystal at rev-vdW-DF2's lattice (a = 4.800, c = 6.586 Å), and is 7.6 Å thick, with its lowest 52% of atoms held and Si outermost. In rev-vdW-DF2 it had the lowest surface energy of 24 endings of 6 low-index faces that aren't polar, each in its smallest cell, at chemical potentials midway between those of the film's equilibria with its two neighbouring solids. In rev-vdW-DF2's tests of this slab with Cl, CO and an adatom, a finer k-mesh than the energies' moved an energy of adsorption by up to 0.009 eV (0.6%), a wider cell (where the site was the same) by 0.01 eV (0.7%), and more held layers by 0.06 eV (3.8%), where the percentages are of those energies' mean size.", "method": "Plane-wave PAW DFT in our DFT code. rev-vdW-DF2 made the structures and vibrations, from starts that learned potentials proposed, and r²SCAN+rVV10, optB88-vdW and RPBE are single points on those structures. optB88-vdW is close kin to rev-vdW-DF2, so their agreement shows little. RPBE has no dispersion, so it binds large fragments too weakly, to the slab and to each other. A star marks what is adsorbed. Energies are electronic, with no zero-point energy unless they say so. PET-MAD ran with D3 dispersion. The slab is Ta27Si60, with its lowest 45 atoms held, in a cell of 1.53 nm² by 25 Å, with a dipole correction. Its k-mesh is 2×2 shifted for structures and 3×3 shifted for energies, which are extrapolated from a Gaussian smearing of 0.2 eV. Each energy had a search for lower electronic states. rev-vdW-DF2's also tested for a magnet, and the other methods have spin only where it found one. In a bond or a structure the slab's atoms are marked (s) and the layer's (l), and z is from the slab's highest atom under the layer alone. Atoms count as bonded within 1.22 times the sum of their covalent radii plus 0.1 Å, and hollows of different stacking aren't told apart. Wavenumbers are with the slab held still, so by the reduced mass the stretch of a bond to one of its atoms is too low, by up to about half where that atom is much the lighter. The layer is held still too, so the stretch of a heavy atom's bond to one of its light atoms can be several times too low. The layer's copies are spectators, and whatever the equation names is added to them. Every structure has that same count, which stay whole on the slab but are arranged anew, and its energy is taken against the layer alone, as its own search arranged it, which needn't be the lowest way. What is added can squeeze the spectators into the rest of a small cell, which can cost more than on a wide face at this coverage. Only a metal atom that is added, bare or in a complex, may bond to spectators, and not if one of its ligands is their like. Any other bond to one counts as another species, and so as another step. Whether such a layer would form, or last at a process's temperature, isn't tested here. Each reactant and product is at its lowest found, in a cell of its own with the whole layer. But SiH4* was sought by landing the free molecule, so a lower form may lie behind a barrier. A path may pass through such a form, and the values still count from the given one.", "the_layer_alone_in_rev-vdW-DF2": {"copies_by_their_bonds": {"I to 1 Si and 1 Ta": 5, "I to 1 Si": 4, "I to 1 Ta": 1}, "it_rebuilds_the_face": "It moves atoms of the slab by up to about 0.8 Å."}, "search": "The learned potential PET-MAD began 18 scans and 40 guesses with the bonds half made, tried tops in 112 further arrangements of the spectators, and refined the lowest. A further search put DFT's top on the clean face among the spectators. Another search began from a low pose of SiH4* that DFT had relaxed. DFT tried only the lowest few paths, and a lower one may exist. Moves between sites, of the spectators too, are taken to be faster than the step.", "known_errors": ["Against 15 barriers of small molecules on Ru, Rh, Ir and NiAl, derived from measurements (three are those of functionals that match molecular beams, one of them RPBE), the mean absolute error was 0.41 eV (46% of the mean size) in rev-vdW-DF2, 0.50 (55%) in r²SCAN+rVV10, 0.35 (39%) in optB88-vdW and 0.16 (18%) in RPBE. On average rev-vdW-DF2 put the 7 from the gas 0.56 eV (77%) too low, the 5 splittings on the surface 0.29 eV (31%) too low and the 3 recombinations 0.28 eV (22%) too high. In rev-vdW-DF2, 29 differences between them of over 0.2 eV (0.87 on average) were 58% off, and 86% had the right sign. So rev-vdW-DF2 missed our pass mark (0.2 eV and 25%, with differences under 50% off and 85% right in sign). RPBE met it. Trends between faces are barely tested. No measured case had a halogen, a precursor or a large ligand, or was on Mo or a silicide.", "That check is of clean faces. Among spectators only two values were checked, water's binding among O on Ru and CO's barrier to burning among O on Rh (with 0.44 of a layer, against the measured 0.5), and the mean absolute error was 0.18 eV (20% of the mean size) in rev-vdW-DF2, 0.33 (37%) in r²SCAN+rVV10, 0.18 (21%) in optB88-vdW and 0.27 (30%) in RPBE. These are too few for a pass.", "A lower arrangement may exist. A fragment that is no step's reactant has seldom had such a start.", "Of 161 random states and tops on covered faces, a search twice as long from another seed found one lower by over 0.1 eV for 29 (18%), by 1.12 eV at most, and only a higher one for 25. It found one for 1 of the 2 that had none.", "In 14 random cases with no spin in the narrower cells, VASP's r²SCAN+rVV10 gave the saddles' heights over their two ends within 0.008 eV of this program's on average (1.0% of their mean size), and 0.04 eV at worst."], "outcome": "The top is a saddle that was converged on DFT's forces, with a negative curvature along its mode. DFT relaxations from its two sides gave the structures before and after it. Those could stop at 0.05 eV/Å, so either may be a shelf and no true minimum.", "top_above_the_reactants_eV": {"covered": {"rev-vdW-DF2": 1.43, "r²SCAN+rVV10": 1.36, "optB88-vdW": 1.52, "RPBE": 1.79, "range": "0.43 eV, 28% of their mean size (0.16 eV without RPBE)"}, "clean": {"r²SCAN+rVV10": 1.77, "optB88-vdW": 1.56, "RPBE": 1.4}}, "top_above_the_products_eV": {"covered": {"rev-vdW-DF2": 0.74, "r²SCAN+rVV10": 0.73, "optB88-vdW": 0.72, "RPBE": 1.27, "range": "0.55 eV, 64% of their mean size (0.02 eV without RPBE)"}, "clean": {"r²SCAN+rVV10": 0.44, "optB88-vdW": 0.44, "RPBE": 0.54}}, "reaction_energy_eV": {"covered": {"rev-vdW-DF2": 0.69, "r²SCAN+rVV10": 0.63, "optB88-vdW": 0.79, "RPBE": 0.52, "range": "0.27 eV, 41% of their mean size (0.16 eV without RPBE)", "signs": "agree"}, "clean": {"rev-vdW-DF2": 1.24, "r²SCAN+rVV10": 1.32, "optB88-vdW": 1.12, "RPBE": 0.86}}, "rise_of_the_top_from_the_clean_face_eV": {"r²SCAN+rVV10": 1.8, "optB88-vdW": 1.91, "RPBE": 2.41, "signs": "agree"}, "rates": {"about": "By transition-state theory, at kT/h over the highest in free energy of the top and the two sides, with no tunnelling, diffusion or count of equivalent paths. Where two fragments meet, a constant is per site, and is to be multiplied by both coverages. The adsorbate's atoms vibrate harmonically on a rigid slab, with imaginary modes and those under 50 cm⁻¹ raised to that, which understates the entropy of what is loosely bound. They leave out the layer's own vibrations and the entropy of its arrangements.", "°C": [200, 300, 400], "forward": {"rev-vdW-DF2_zero_point_change_to_the_top_eV": -0.06, "rev-vdW-DF2_prefactor_over_the_top_at_300_°C_per_s": "3.0e+10", "log10_rate_constant_per_s": {"rev-vdW-DF2": [-4.1, -1.6, 0.2], "r²SCAN+rVV10": [-3.3, -0.9, 0.7], "optB88-vdW": [-5.0, -2.3, -0.5], "RPBE": [-7.9, -4.7, -2.5], "range": [4.6, 3.8, 3.2], "range_without_RPBE": [1.7, 1.4, 1.2]}}, "backward": {"rev-vdW-DF2_zero_point_change_to_the_top_eV": 0.02, "rev-vdW-DF2_prefactor_over_the_top_at_300_°C_per_s": "1.5e+12", "log10_rate_constant_per_s": {"rev-vdW-DF2": [4.1, 5.5, 6.5], "r²SCAN+rVV10": [4.2, 5.5, 6.5], "optB88-vdW": [4.2, 5.6, 6.6], "RPBE": [-1.6, 0.8, 2.5], "range": [5.8, 4.8, 4.1], "range_without_RPBE": [0.1, 0.1, 0.1]}}}, "in_rev-vdW-DF2": {"apart": {"SiH4*": "it lies clear of the slab", "I*": "I to 1 Si and 2 Ta", "HI*": "it lies clear of the slab", "SiH3*": "Si to 2 Si and 2 Ta; H to 1 Ta (×2)"}, "along_the_path": {"before": {"eV_against_the_top_on_the_structures_mesh": -0.6, "parting_Si1–H3_Å": 1.71, "forming_H3–I6_Å": 3.37, "bonded": "Si to 1 Si and 2 Ta; H to 1 Ta (×2)"}, "top": {"eV_against_the_top_on_the_structures_mesh": 0.0, "parting_Si1–H3_Å": 1.77, "forming_H3–I6_Å": 2.09, "bonded": "Si to 1 Si and 2 Ta; H to 1 Ta"}, "after": {"eV_against_the_top_on_the_structures_mesh": -0.71, "parting_Si1–H3_Å": 2.87, "forming_H3–I6_Å": 1.63, "bonded": "Si to 1 Si and 2 Ta; H to 1 Ta"}}, "at_the_top": {"bonds_to_the_slab_Å": {"Si1–Si(s)": [2.72], "Si1–Ta(s)": [2.74, 2.82], "H5–Ta(s)": [1.83]}, "own_bonds_Å": {"Si1–H2": 1.49, "Si1–H3": 1.77, "Si1–H4": 1.48, "Si1–H5": 1.75, "H3–I6": 2.09}, "bader_charge_e": -0.65, "bader_charges_e": {"Si1": 1.64, "H2": -0.62, "H3": -0.24, "H4": -0.65, "H5": -0.53, "I6": -0.25}, "work_function_eV": {"the_layer_alone": 4.92, "with_it": 5.11}, "wavenumbers_cm-1": "798i 50 66 73 192 206 257 431 547 615 724 829 874 1019 1160 1656 2153 2186", "to_the_nearest_spectators_Å": ["H5–I(l) 3.49", "I6–I(l) 3.62", "I6–I(l) 3.63"], "structure_Å": "Si1 0.00 0.00 1.15; H2 0.85 0.36 2.32; H3 -1.06 1.40 1.38; H4 -1.10 -0.88 1.61; H5 1.09 -1.35 0.94; I6 -1.91 1.54 3.28; Ta(s) -0.21 1.38 -1.21; Ta(s) 1.24 -1.51 -0.89; Si(s) 2.15 0.85 -0.27; I(l) 3.63 -3.01 2.65; I(l) -2.81 4.02 0.81; I(l) 0.49 4.01 2.11"}}, "notes": ["SiH4* is bound differently on the clean face (Si to 1 Si and 2 Ta; H to 1 Ta (×2)), so the two faces' values are of unlike states."], "doubts": ["Some of these results are doubtful; see the notes after them."], "notes_on_the_results": {"doubts": ["SiH4*, with the layer, moves an atom of the slab by about 0.88 Å, so it doesn't simply lie on the face as that was cut.", "In rev-vdW-DF2 2 of 7 starts of SiH4* didn't stay as they were. The lowest of those bonded to a spectator, or changed or pushed off one, 0.02 eV below the given state, which may be short-lived.", "In rev-vdW-DF2 2 of 4 starts of SiH4* on the clean face didn't stay as they were. The lowest of those became SiH3* + H*, 0.23 eV above the given state, which may be short-lived.", "I* on the clean face moves an atom of the slab by 1.39 Å, so it doesn't simply lie on the face as that was cut.", "HI*, with the layer, moves an atom of the slab by about 0.88 Å, so it doesn't simply lie on the face as that was cut.", "In rev-vdW-DF2 2 of 5 starts of HI* didn't stay as they were. The lowest of those bonded to a spectator, or changed or pushed off one, 0.02 eV below the given state, which may be short-lived.", "SiH3*, with the layer, moves an atom of the slab by about 1.07 Å, so it doesn't simply lie on the face as that was cut.", "In rev-vdW-DF2 1 of 5 starts of SiH3* didn't stay as they were. The lowest of those bonded to a spectator, or changed or pushed off one, 0.12 eV above the given state.", "The top, with the layer, moves an atom of the slab by about 1.12 Å, so it doesn't simply lie on the face as that was cut."]}, "run_times": ["a search for a fragment's layers with the learned potential PET-MAD (103 atoms): 1,424 s on 16 vCPUs (AMD EPYC).", "anneals by molecular dynamics, and relaxations with a learned potential, and not DFT (97 atoms): 120 s on one shared H100.", "relaxations with a learned potential, and not DFT (97 atoms): 1 s on one shared H100.", "rev-vdW-DF2 relaxation of a slab in our DFT code, 5 runs (97 atoms): 125 to 202 s each on 16 vCPUs (AMD EPYC, Intel Xeon).", "rev-vdW-DF2 single point on a slab in our DFT code, with a search for lower electronic states, 4 runs (97 to 103 atoms): 39 to 442 s each on 16 vCPUs (AMD EPYC).", "a search for a fragment's poses with the learned potential PET-MAD (92 atoms): 251 s on 16 vCPUs (AMD EPYC).", "a search for a step's saddles with the learned potential PET-MAD, 4 runs (93 to 103 atoms): 766 to 3,746 s each on 16 vCPUs (AMD EPYC).", "a search for a fragment's poses among spectators with the learned potential PET-MAD (102 atoms): 1,128 s on 16 vCPUs (Intel Xeon).", "rev-vdW-DF2 search for a saddle and its ends in our DFT code, with the learned potential PET-MAD choosing the steps, 4 runs (103 atoms): 258 to 1,097 s each on 16 vCPUs (AMD EPYC).", "r²SCAN+rVV10 single point on a slab in our DFT code, with a search for lower electronic states, 2 runs (97 to 103 atoms): 178 to 289 s each on 16 vCPUs (AMD EPYC).", "optB88-vdW single point on a slab in our DFT code, with a search for lower electronic states, 2 runs (97 to 103 atoms): 102 to 121 s each on 16 vCPUs (AMD EPYC, Intel Xeon).", "RPBE single point on a slab in our DFT code, with a search for lower electronic states, 2 runs (97 to 103 atoms): 93 to 97 s each on 16 vCPUs (AMD EPYC, Intel Xeon).", "rev-vdW-DF2 force constants of an adsorbate by finite differences in our DFT code (103 atoms): 1,381 s on 16 vCPUs (Intel Xeon)."]}